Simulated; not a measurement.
{"formula": "Sr2Pd2In", "space_group": "Fdd2", "property": "optical response and colour of a metal", "method": {"name": "r²SCAN", "program": "dft", "known_error": "In our tests on 21 metals, its reflectance near 633 nm missed the measured one by 4 percentage points in the median, but by 19 to 28 in copper, TiN and AuAl₂, and in an earlier test by 38 in VN."}, "notes": ["The spectrum is that of independent particles, without local fields or spin–orbit coupling. The free electrons' damping isn't calculated, but taken as 0.1 eV. The transitions between bands are smeared by 0.1 eV, and their lifetimes, which would smooth peaks and dips, are left out.", "A reflectance is a flat surface's at normal incidence, and the colour is that of its mirror reflection in daylight. They and ε are means over polarisations. The film is free-standing and has that mean ε, and the sunlight is AM1.5G. The sphere is far smaller than the wavelength, and a value for a range is a mean over photon energy.", "The lowest plasmon is taken as the first energy at which ε₁ rises through zero with an ε₂ under 2, or under 5 if that zero is sharp. The strongest peak of energy loss can lie far higher."], "caution": "The crystal's structure or ground state is in some doubt; see the notes after the results.", "structure": {"cell": {"a": 10.52, "b": 16.475, "c": 6.012}, "sites": [["Sr", "16b", 0.0812, 0.2004, 0], ["Pd", "16b", 0.0798, 0.1277, 0.5026], ["In", "8a", 0, 0, 0.2533]], "relaxed_in": "r²SCAN", "starting_structure": "a guess, made by putting other elements into another crystal's structure, and relaxing or resizing it with learned potentials"}, "values": {"unscreened_plasma_energy_of_free_electrons_eV": 2.27, "least_unscreened_plasma_energy_over_polarisations_eV": 1.73, "polarisation_of_plasmon_and_onset": "along b", "lowest_plasmon_eV": 6.96, "interband_onset_eV": null, "reflectance_percent": {"450 nm": 46, "550 nm": 56, "633 nm": 61, "650 nm": 62}, "permittivity_at_633_nm": {"ε1": -7.2, "ε2": 11}, "interband_ε2": {"0.5 eV": 70, "0.75 eV": 61, "1 eV": 40, "1.25 eV": 28, "1.5 eV": 20, "2 eV": 11, "3 eV": 6.4, "5 eV": 3.9}, "plasmonic_quality_−ε1/ε2_at_633_nm": 0.66, "colour_CIELAB": {"L*": 80, "a*": 1, "b*": 9, "C*": 9}, "sunlight_absorbed_by_an_opaque_piece_percent": 39, "daylight_through_a_10_nm_film_percent": 41, "width_of_hyperbolic_range_eV": 0.0, "absorption_of_a_small_sphere_in_water_um2_per_um3": {"400 to 700 nm": 31, "700 to 1350 nm": 5.5}, "mean_interband_ε2_from_800_to_2500_nm": 41}, "ground_state": {"method": "r²SCAN", "program": "dft", "energy_above_hull_meV_per_atom": 20, "magnetic_order": "none"}, "notes_on_the_results": {"notes": ["The free electrons' plasma energy is 2.27 eV (2.3 along a, 2.6 along b and 1.7 along c). The plasmon is given for light polarised along b, where the crystal conducts best. That polarisation's ε₁ first rises through zero at 0.62 eV, but with an ε₂ of 76 that is too damped to count as a plasmon. The lowest zero that is sharp, or has little loss, is the plasmon at 6.96 eV. By axis, the lowest plasmons are: none under 8 eV (a zero at 0.20 eV is too damped) along a, 6.96 eV (a zero at 0.62 eV is too damped) along b and 6.95 eV (a zero at 0.18 eV is too damped) along c.", "For light polarised along b, the ε₂ of the transitions between bands is already over 1 at 0.3 eV, the lowest energy that is looked at, so no onset is given. A clear window, in which it stays under 1 just above the plasmon, is looked for only where the plasmon lies under 5 eV.", "At 633 nm, by axis, ε is −4.9 + 12i along a, −11 + 8.9i along b and −5.9 + 12i along c. Depending on the polarisation, it reflects 55% along a, 71% along b and 58% along c, a contrast of 16 points.", "The absorption of a small sphere of it in water has no strong, clear peak between 0.5 and 5 eV, but rises to 87 μm² per μm³ by 5 eV. The sphere's plasmon needs ε₁ near −3.5 and a small ε₂.", "From 2.85 eV to 4.12 eV, ε₁ is negative for one polarisation and positive for another, and that is the widest of several such stretches. But to count as hyperbolic it has to be larger in size than ε₂ in both, and no such range is 0.05 eV wide. Within that stretch it comes nearest at 3.56 eV, where ε is −2.1 + 5.3i along a, −2.2 + 4.3i along b and 1.1 + 6.4i along c.", "The remaining notes are on the crystal's structure and ground state.", "The crystal lies 20 meV per atom above another structure of this formula, a measured one (COD 7222639) in space group C2/c."]}, "run_times": {"this_property": ["r²SCAN single point with independent-particle optics (10 atoms, 240 k-points, 120-point k-mesh for the optics, 182 bands, k·p interpolation between the k-points): 2.4 min on 4 vCPUs (Intel Xeon)."]}}